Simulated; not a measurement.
{"formula": "MgSb2O4", "space_group": "P4_2/mbc", "property": "point defect", "of": {"defect": "interstitial O"}, "method": {"name": "HSE06 supercell at one k-point, with the atoms held where r²SCAN left them after a search in PBEsol, and corrected for its size", "program": "VASP 6.6.1, with our DFT code for the band gap and the permittivities, and pydefect 0.10.1 for the correction", "known_error": "This sort of defect wasn't checked systematically, but donors' levels deeper than 0.1 eV were 0.3 eV from measured ones on average, and anion vacancies' 0.5 eV; it binds localised holes less deeply than our study in r²SCAN, by up to 2 eV in the widest gaps."}, "notes": ["Charges from +2 to −2 were calculated, in a supercell of 56 atoms whose images lie 10.4 Å apart. There, at one mean-value k-point, away from Γ, VASP relaxed 16 defect structures with PBEsol, and then, with r²SCAN, the best at each charge that the defect held. A relaxation stops, often at its first step in the second functional, once it is predicted to gain under 4 meV more in the first or 8 meV in the second, and that gain is counted. One that runs out of steps may have up to 50 meV left. The size correction (after Kumagai and Oba) uses a static permittivity of 8.3 to 10.5 by axis.", "Only its likeliest places were calculated, so a lower one may have been missed. Only the nearest neighbours are listed, so longer bonds may be left out.", "The remaining notes are on the crystal's structure and ground state.", "The gap in r²SCAN is typically 20 to 30% too narrow, by our tests."], "caution": "Some of these results are doubtful; see the notes after them.", "values": {"host_band_gap_eV": 3.42, "stable_charges": [2, 0, -2], "transition_levels": [{"charges": "+2/0", "above_valence_band_eV": 0.95, "below_conduction_band_eV": 2.47}, {"charges": "0/-2", "above_valence_band_eV": 2.27, "below_conduction_band_eV": 1.15}]}, "structure": {"cell": {"a": 8.506, "c": 5.957}, "sites": [["Mg", "4d", 0, 0.5, 0.25], ["Sb", "8h", 0.1651, 0.1751, 0], ["O", "8g", 0.1773, 0.6773, 0.25], ["O", "8h", 0.1341, 0.4002, 0]], "relaxed_in": "r²SCAN", "starting_structure": "a calculated one from the Materials Project"}, "ground_state": {"method": "r²SCAN", "program": "our DFT code", "energy_above_hull_meV_per_atom": 0, "magnetic_order": "none"}, "notes_on_the_results": {"notes": ["VASP then ran HSE06 on six of the defect's structures and on the perfect cell, with the atoms held. Those are the states that were stable in r²SCAN or might become so, and the hybrid hasn't tested any other charge. The valence-band top is the perfect cell's highest level, moved by r²SCAN's step from its k-point to the true top, and the gap of 3.4 eV is HSE06's by our DFT code. These values leave out spin–orbit coupling, which narrows the ground state's gap by 0.02 eV.", "As the Fermi level rises through the gap, the defect's charge goes from +2 to 0, then −2. (+2/0) lies 0.95 eV above the valence-band top and 2.47 eV below the conduction-band bottom. It takes more than one electron at once (negative U), and there the charge +1 lies 0.23 eV higher. (0/−2) lies 2.27 eV above the valence-band top and 1.15 eV below the conduction-band bottom. It takes more than one electron at once (negative U), and there the charge −1 lies 0.11 eV higher.", "Counting from the valence-band top, the study from r²SCAN's energies, in the same gap, has (+2/0) at 0.91 eV; (0/−1) unsettled at 2.04 eV; (−1/−2) at 2.27 eV. That study's energy at a charge of −1 isn't plain r²SCAN's, whose self-interaction tends to spread a carrier. The trapped hole's energy is taken from its orbital, as calculated in the same structure without that carrier.", "At a charge of −2, it has 2 Sb at 2.05 to 2.09 Å. At a charge of 0, it has 1 Sb at 1.85 Å. At a charge of +2, it has 2 Sb at 1.94 Å.", "With self-interaction taken out, the study in r²SCAN traps a hole 2.27 eV from the valence-band top, at a charge of −1. Methods can differ by half an eV or more on such a carrier, even on one structure.", "HSE06 often makes so wide a gap too narrow, by a few tenths of an eV or, in the widest, by over 2 eV, so levels may lie further from one edge or both than is given, and one just inside the true gap may be missed."]}, "run_times": {"this_property": ["Our DFT code, r²SCAN single point (28 atoms, 24 k-points): 15 s on 4 vCPUs (Intel Xeon Platinum 8175M).", "Our DFT code, HSE06 single point (28 atoms, 36 k-points): 1.9 min on 16 vCPUs (AMD EPYC).", "Our DFT code, r²SCAN single point with band energies (28 atoms, 54 k-points, bands at 4 k-points): 14 s on 4 vCPUs (Intel Xeon 6975P-C).", "Our DFT code, r²SCAN DFPT Γ-point phonons, permittivity and Born charges with their ground state (28 atoms, 54 k-points, further k-points of its own for the field's response): 5.7 min on 4 vCPUs (AMD EPYC 9R45).", "pydefect, finite-size charge corrections, 28 runs: 2 to 4 s each on 4 vCPUs, summing to 70 s.", "Its runs, timed or not, include those on the perfect crystal, and the semilocal search for the defect's structures."]}}